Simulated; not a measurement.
{"formula": "SiP2O7", "space_group": "P6_3/m", "property": "point defect", "of": {"defect": "Al on Si's site"}, "method": {"name": "r²SCAN supercell at one k-point, searched from several starting structures in PBEsol, corrected for its size, and set against HSE06's band edges", "program": "VASP 6.6.1, with our DFT code for the band edges and the permittivity, and pydefect 0.10.1 for the correction", "known_error": "Twenty-four acceptors' levels were 0.26 eV from measured ones on average, and mostly too deep, and localised holes were up to 0.8 eV too deep; formation energies were 0.5 eV off for Schottky and Frenkel pairs, nearly all in halides, and a like calculation of neutral oxygen vacancies was 0.8 eV off."}, "notes": ["Charges from +3 to −1 were calculated, in a supercell of 80 atoms whose images lie 9.4 Å apart. There, at one mean-value k-point, away from Γ, VASP relaxed 14 defect structures with PBEsol, and then, with r²SCAN, the best at each charge that the defect held. A relaxation stops, often at its first step in the second functional, once it is predicted to gain under 4 meV more in the first or 8 meV in the second, and that gain is counted. One that runs out of steps may have up to 50 meV left. The size correction (after Kumagai and Oba) uses a static permittivity of 5.6 to 6.1 by axis.", "The remaining notes are on the crystal's structure and ground state.", "A real form can lie above another if it is made at high pressure or temperature. DFT can also misrank two forms, as r²SCAN puts rutile above anatase, and hcp Co above bcc.", "The gap in r²SCAN is typically 20 to 30% too narrow, by our tests."], "caution": "Some of these results are doubtful; see the notes after them.", "values": {"host_band_gap_eV": 8.19, "stable_charges": [0, -1], "further_charges_may_be_stable": true, "transition_levels": [{"charges": "0/-1", "above_valence_band_eV": 2.02, "below_conduction_band_eV": 6.17, "kind": "hole localised at the defect"}], "formation_energy_with_fermi_level_at_valence_band_top_eV": {"0": 1.61, "-1": 3.63}, "formation_energy_with_fermi_level_in_mid_gap_eV": -0.47, "growth_for_these_energies": {"favours_the_defect": "most", "chemical_potentials_from_elements_at_0_K_eV": {"Al": -8.04, "Si": -7.14}, "in_equilibrium_with": ["O₂ gas at 1000 K and 1 bar", "solid Si₅O(PO₄)₆ from the Materials Project", "solid AlP₃O₉ from the Materials Project"]}, "unpaired_electrons": {"0": 1, "-1": 0}, "capture_of_a_carrier": {"charge_before": 0, "captures": "electron", "zero_phonon_line_eV": 6.17, "relaxation_energy_eV": 1.66, "mean_phonon_energy_meV": 100, "huang_rhys_factor": 16.6, "classical_barrier_to_nonradiative_capture_eV": 3.06, "emission_peak_if_radiative_eV": 4.51, "emission_width_at_300_K_eV": 0.98}}, "structure": {"cell": {"a": 4.718, "c": 12.032}, "sites": [["Si", "2b", 0, 0, 0], ["P", "4f", "1/3", "2/3", 0.12], ["O", "2c", "1/3", "2/3", 0.25], ["O", "12i", 0.0637, 0.3298, 0.086]], "relaxed_in": "r²SCAN", "starting_structure": "a measured one from the Crystallography Open Database"}, "ground_state": {"method": "r²SCAN", "program": "our DFT code", "energy_above_hull_meV_per_atom": 6, "magnetic_order": "none"}, "notes_on_the_results": {"notes": ["Aligned by the mean electrostatic potential, HSE06's valence-band top lies 0.90 eV below r²SCAN's, and its conduction-band bottom 0.32 eV above r²SCAN's, whose gap is 6.96 eV with the supercell's settings. Unless it is said below, a deep level stays put while those edges move, so its depth changes by that edge's shift.", "At the level (0/−1) the hole is localised on a single O (one with 1 Al and 1 P neighbours). Its energy is taken from the orbital that it empties, in the distorted cell with that orbital filled, since r²SCAN would spread it out, and moves with the valence-band top from r²SCAN to HSE06. It isn't known whether the defect can turn positive, since no starting structure put a second hole into the first one's distortion.", "At a charge of −1, it has 6 O at 1.86 Å, where Si had 6 O at 1.77 Å. At a charge of 0 the defect has the localised hole. 80% of its orbital is on one O, with 7% on another O nearby. The first O's bond to P, of 1.48 Å, lengthens by 0.11 Å, and its bond to Al, of 1.86 Å, lengthens by 0.20 Å.", "At a charge of 0 the defect can capture an electron from the conduction-band bottom, which frees 6.17 eV. The atoms then move, by 1.8 amu^½ Å in mass-weighted distance, and give 1.66 eV to phonons, so the emission peaks at 4.51 eV. Of that relaxation, 0.43 eV is the correction for the cell's size, mostly for the ions' polarisation beyond it. The motion and its forces are only those within the cell. By the forces that set off that motion, the phonons' mean energy is 100 meV, and so the Huang–Rhys factor is 17. That makes the band 0.96 eV wide at half its height in the cold, and 0.98 eV at 300 K. The two states' parabolas cross 3.1 eV up, which is the classical barrier to capture without light. Any error in HSE06's gap passes into these energies. Stiff modes rule the phonons' mean energy, so the Huang–Rhys factor is a lower bound. The electron is taken from its band's edge, though by this method it first traps itself in this crystal, by 1.65 eV, which would lower the zero-phonon line by as much. In our tests in GaN, this method's emission peaks were 0.15 to 0.9 eV too low.", "By this method a hole also traps itself in the perfect crystal, by 0.84 eV, so no more than the rest of its depth binds it to the defect.", "O₂ is taken as no richer than at 1000 K and 1 bar, and all else is at 0 K. With the Fermi level less than 4.56 eV below the conduction-band bottom its energy is below zero, so it would form until it had pushed the Fermi level back.", "Only the nearest neighbours are listed, so longer bonds may be left out. HSE06 often makes so wide a gap too narrow, by a few tenths of an eV or, in the widest, by over 2 eV, so levels may lie further from one edge or both than is given, and one just inside the true gap may be missed. The edges' error also passes into the formation energies of charged states, and of those with a shallow or localised carrier.", "The remaining notes are on the crystal's structure and ground state.", "The crystal's relaxation began in space group P6_3 with 20 atoms in the primitive cell, and ended within 0.03 Å of the higher symmetry of space group P6_3/m.", "The crystal lies 6 meV per atom above another structure of this formula, a measured one (COD 8103663) in space group P2_1/c."]}, "run_times": {"this_property": ["Our DFT code, r²SCAN single point (20 atoms, 50 k-points): 8 s on 4 vCPUs (AMD EPYC).", "Our DFT code, HSE06 single point with band energies (20 atoms, 32 k-points, bands at 1 k-point): 27 s on 16 vCPUs (AMD EPYC).", "Our DFT code, r²SCAN single point with band energies (20 atoms, 108 k-points, bands at 4 k-points): 10 s on 4 vCPUs (AMD EPYC).", "Our DFT code, r²SCAN DFPT Γ-point phonons, permittivity and Born charges with their ground state (20 atoms, 50 k-points, further k-points of its own for the field's response): 24 s on 16 vCPUs (AMD EPYC).", "pydefect, finite-size charge corrections, 21 runs: 2 to 5 s each on 4 vCPUs (AMD EPYC), summing to 57 s.", "Its runs, timed or not, include those on the perfect crystal, and any on an element, but not those behind its hull of competing phases."]}}